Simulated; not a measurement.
{"formula": "Rb2CeCl8", "space_group": "C2/m", "property": "electric field gradients and quadrupole couplings", "method": {"name": "r²SCAN+rVV10", "program": "dft", "known_error": "In our tests on 74 crystals, 83 quadrupole couplings of various elements lay typically 10% from the measured ones, and within 25% four times in five, though small ones can be far off."}, "notes": ["The gradients are for atoms at rest. Vzz is the tensor's principal value of largest size. A coupling is the size of eQVzz/h, for the isotope's tabulated quadrupole moment Q (Stone, IAEA, INDC(NDS)-0833, 2021). A site's number counts its element's sites in the structure's order.", "Spin–orbit coupling is left out, which can move the gradients at and beside Ce. In our tests it moved some heavy elements' by next to nothing, and Bi's in Bi₂Se₃ by over half.", "The remaining notes are on the crystal's structure and ground state.", "The gap of a halide in r²SCAN+rVV10 is typically 25 to 35% too narrow, by our tests."], "caution": "The crystal's structure or ground state is in some doubt; see the notes after the results.", "values": {"sites": {"Rb": {"Vzz_1e21_V_per_m2": -3.51, "asymmetry": 0.59, "isotope": "87Rb", "quadrupole_coupling_size_MHz": 11.3, "highest_NQR_line_MHz": 5.99}, "Ce": {"Vzz_1e21_V_per_m2": 7.02, "asymmetry": 0.52}, "Cl1": {"Vzz_1e21_V_per_m2": -4.44, "asymmetry": 0.5, "Vzz_axis": "along b", "isotope": "35Cl", "quadrupole_coupling_size_MHz": 8.77, "highest_NQR_line_MHz": 4.56}, "Cl2": {"Vzz_1e21_V_per_m2": 51.7, "asymmetry": 0.07, "Vzz_axis": "towards a neighbouring Cl", "isotope": "35Cl", "quadrupole_coupling_size_MHz": 102, "highest_NQR_line_MHz": 51.1}, "Cl3": {"Vzz_1e21_V_per_m2": 4.07, "asymmetry": 0.47, "Vzz_axis": "towards a neighbouring Ce", "isotope": "35Cl", "quadrupole_coupling_size_MHz": 8.05, "highest_NQR_line_MHz": 4.17}}}, "structure": {"cell": {"a": 10.148, "b": 9.109, "c": 8.286, "beta": 111.77}, "sites": [["Rb", "4i", 0.2334, 0, 0.6225], ["Ce", "2a", 0, 0, 0], ["Cl", "4i", 0.2629, 0, 0.0168], ["Cl", "4i", 0.4281, 0, 0.3738], ["Cl", "8j", 0.0647, 0.1919, 0.2566]], "relaxed_in": "r²SCAN+rVV10", "starting_structure": "a calculated one from the Alexandria database"}, "ground_state": {"method": "r²SCAN+rVV10", "program": "dft", "energy_above_hull_meV_per_atom": 50, "magnetic_order": "none"}, "notes_on_the_results": {"notes": ["By Löwdin's projections, Cl1's p orbital along the axis of Vzz holds 1.87 electrons, and the two across it 1.77 each on average; Cl2's p orbital along the axis of Vzz holds 1.11 electrons, and the two across it 1.97 each on average; Cl3's p orbital along the axis of Vzz holds 1.75 electrons, and the two across it 1.87 each on average. These counts move charge from anions to cations, so they compare only between sites with like neighbours, and to about 0.03 electron. In our tests such counts followed large changes of a gradient, but not always those of about 10%.", "The remaining notes are on the crystal's structure and ground state.", "The crystal's relaxation moved far from the starting structure."]}, "run_times": {"this_property": ["r²SCAN+rVV10 single point with electric field gradients (11 atoms, 147 k-points): 16 s on 16 vCPUs (AMD EPYC).", "r²SCAN+rVV10 single point (11 atoms, 147 k-points): 15 s on 16 vCPUs (AMD EPYC).", "Together these used 8.3 vCPU-minutes."]}}